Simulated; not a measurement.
{"material": "amorphous PTaO₅ on monolayer WSe₂", "family": "amorphous insulators on monolayer channels", "design": {"channel": "WSe2", "host": "P", "guest": "Ta", "share": 0.5, "nitrogen": 0}, "what": "one periodic stack of amorphous PTaO₅ and monolayer WSe₂, with two interfaces", "formula": "Ta18W12H8O94P18Se24", "method": "A stack is periodic, with one perfect trigonal prismatic sheet of 12 formula units between the two faces of a film of the insulator. The film was melted and quenched alone by the learned potential PET-MAD, with every mass set to 25 u, and four hydrogens on each face, which extra anions balance (two H₂O in an oxide). Restraints kept it within 21 Å, the anions apart, and each hydrogen on an anion near its face. That potential, with D3's dispersion, laid the sheet on the film and set the stack's height. Then r²SCAN+rVV10 relaxed its atoms for up to about eight steps at Γ, and r²SCAN at one other k-point lined up the sheet and the film's middle by the potentials at their atoms. The insulator's edges are medians over 6 cells of the glass alone, which PET-MAD quenched and r²SCAN relaxed. They are from PBE0 with 1/ε∞ of exact exchange, in one snapshot of PET-MAD's zero-point and 300 K vibrations. The sheet is cut from the 2H crystal, as r²SCAN+rVV10 relaxes that. Its edges are the free sheet's in HSE06, each moved as spin–orbit coupling moves r²SCAN's. The code is our DFT code, but for the crystal, the spin–orbit shifts and the glass's ε∞, which are VASP's.", "check_against_measurements": {"summary": "This method failed its check, against 20 barriers for holes by photoemission on MoS₂ and WS₂ of one or more layers. A change of insulator was 1.31 eV off (root mean square), where 0.5 was allowed and predicting no change gives 1.28. The values were 1.0 eV off, and the worst, one each of TiO₂ and ZnO, 2.5 eV. Three changes of channel on silica were 0.95 eV off, against 0.57. Six conduction edges by internal photoemission were from 0.4 eV too low to 1.4 eV too high. These figures are from before hydrogen was tethered to the anions in the melt. The channel's gap, which the barrier for electrons subtracts, is unchecked, as are the density, the permittivity and the bonds.", "properties": {}}, "caveats": ["The barriers rest on the dipoles of the film's faces, which the potential and the assumed amount of hydrogen set, and the standard errors leave that out. The potential feels no long-range field, and nothing keeps a film unpolarised. So a stack's barriers are for the film's middle, between faces whose own can differ by 2 eV. An insulator that is grown on a sheet may meet it quite differently, and its screening of the sheet's gap isn't included.", "A stack has a gap if r²SCAN gives it over 0.3 eV at its one k-point. The others are averaged in, and the mean is unsound if they are the majority.", "By our own rule, a cell is partly crystallised if its cations' strongest Bragg peak is over half a perfect crystal's. Glassy ones have 0.15 to 0.4 of it, and some lie between.", "The hybrid's gaps of these glasses can miss those of real films by about 2 eV either way. Silica's is 9.9 eV against a measured 8.9 (Afanas'ev and Stesmans, 2000).", "The quick quench leaves defects in some films, such as molecules of water, or silicon with under four anions."], "this_stack": {"electron_barrier_ev": 0.329, "hole_barrier_ev": 4.304, "r2scan_gap_at_one_k_point_ev": 1.043}, "mean_of_all_stacks": {"electron_barrier_ev": 0.126, "hole_barrier_ev": 4.515, "percent_with_a_gap": 87.5}, "partly_crystallised": false, "strongest_bragg_peak_of_the_cations": 0.267, "closest_pair_across_without_hydrogen": {"atoms": "Se–O", "angstrom": 3.06}, "hydrogens_on_no_anion": 0, "quench_ps": 14.7, "structure_from_learned_potential": {"lattice_angstrom": [[11.424, 0.0, 0.0], [-5.712, 9.894, 0.0], [0.0, 0.0, 26.135]], "sites_fractional": [["W", 0.1575, 0.6595, 0.0675], ["Se", 0.8246, 0.3265, 0.0031], ["Se", 0.8238, 0.3241, 0.1285], ["W", 0.3247, 0.9939, 0.0673], ["Se", 0.9914, 0.66, 0.004], ["Se", 0.9908, 0.6594, 0.1312], ["W", 0.158, 0.1598, 0.0671], ["Se", 0.8243, 0.8256, 0.0041], ["Se", 0.8251, 0.8274, 0.1315], ["W", 0.3251, 0.4934, 0.0675], ["Se", 0.9912, 0.1588, 0.0032], ["Se", 0.9912, 0.1599, 0.1305], ["W", 0.4914, 0.8261, 0.0681], ["Se", 0.1594, 0.4944, 0.0033], ["Se", 0.1572, 0.4925, 0.1307], ["W", 0.4913, 0.3263, 0.0671], ["Se", 0.1574, 0.9926, 0.0037], ["Se", 0.158, 0.9936, 0.131], ["W", 0.6582, 0.6602, 0.0681], ["Se", 0.3249, 0.327, 0.0036], ["Se", 0.3247, 0.3262, 0.1308], ["W", 0.824, 0.9926, 0.0671], ["Se", 0.4924, 0.6604, 0.0044], ["Se", 0.4911, 0.6595, 0.1317], ["W", 0.6561, 0.1575, 0.0661], ["Se", 0.325, 0.8267, 0.0045], ["Se", 0.3239, 0.8269, 0.1313], ["W", 0.8248, 0.494, 0.0671], ["Se", 0.4904, 0.1596, 0.0029], ["Se", 0.4921, 0.1598, 0.1306], ["W", 0.991, 0.8262, 0.0677], ["Se", 0.6584, 0.4944, 0.0041], ["Se", 0.6584, 0.4925, 0.1311], ["W", 0.9926, 0.3262, 0.0663], ["Se", 0.6561, 0.9898, 0.0038], ["Se", 0.6582, 0.9943, 0.1304], ["O", 0.0193, 0.7714, 0.8095], ["O", 0.647, 0.8604, 0.7181], ["O", 0.6998, 0.0308, 0.5519], ["O", 0.2123, 0.8213, 0.2994], ["P", 0.7835, 0.9762, 0.5756], ["O", 0.0083, 0.0726, 0.7857], ["O", 0.0614, 0.3238, 0.6562], ["O", 0.1154, 0.9647, 0.598], ["O", 0.8646, 0.9062, 0.6908], ["O", 0.2857, 0.2682, 0.4179], ["O", 0.0731, 0.7506, 0.4079], ["O", 0.8299, 0.123, 0.4613], ["O", 0.7685, 0.1204, 0.9081], ["O", 0.2122, 0.5776, 0.3354], ["Ta", 0.6525, 0.08, 0.4831], ["Ta", 0.5702, 0.5318, 0.6094], ["O", 0.6603, 0.6807, 0.6623], ["O", 0.8569, 0.5402, 0.8421], ["O", 0.1962, 0.8652, 0.5291], ["O", 0.0666, 0.3436, 0.7634], ["O", 0.6791, 0.2449, 0.5129], ["O", 0.6407, 0.3573, 0.7122], ["O", 0.5259, 0.3651, 0.5608], ["O", 0.3067, 0.4541, 0.8006], ["O", 0.48, 0.702, 0.397], ["O", 0.4927, 0.431, 0.8472], ["O", 0.9367, 0.8498, 0.4505], ["O", 0.1272, 0.5791, 0.5333], ["Ta", 0.9604, 0.3486, 0.7053], ["O", 0.8975, 0.4435, 0.2394], ["P", 0.7662, 0.0518, 0.2904], ["O", 0.6359, 0.3533, 0.8948], ["O", 0.2326, 0.4352, 0.5644], ["O", 0.9192, 0.0883, 0.5947], ["Ta", 0.1829, 0.7141, 0.6681], ["O", 0.0898, 0.7347, 0.6115], ["O", 0.0671, 0.5496, 0.7026], ["Ta", 0.6761, 0.414, 0.5114], ["O", 0.3403, 0.1119, 0.6699], ["P", 0.364, 0.8767, 0.3088], ["O", 0.4148, 0.5818, 0.884], ["O", 0.0477, 0.1678, 0.3958], ["Ta", 0.1305, 0.267, 0.8092], ["O", 0.7669, 0.5643, 0.4645], ["O", 0.4047, 0.9056, 0.3653], ["O", 0.9531, 0.7605, 0.5428], ["O", 0.9612, 0.3904, 0.4766], ["P", 0.152, 0.4466, 0.3615], ["P", 0.9778, 0.6803, 0.8579], ["O", 0.6918, 0.5895, 0.5493], ["O", 0.5338, 0.3221, 0.4629], ["O", 0.6801, 0.2787, 0.3234], ["P", 0.083, 0.8381, 0.5725], ["P", 0.3653, 0.456, 0.8539], ["O", 0.4025, 0.1813, 0.8614], ["Ta", 0.8632, 0.3747, 0.3065], ["O", 0.3866, 0.8287, 0.5494], ["O", 0.8191, 0.346, 0.6608], ["O", 0.8602, 0.1453, 0.7153], ["O", 0.011, 0.8878, 0.3605], ["O", 0.9186, 0.5473, 0.332], ["Ta", 0.3415, 0.9916, 0.7145], ["O", 0.8694, 0.4858, 0.5397], ["P", 0.2799, 0.1037, 0.8218], ["P", 0.5182, 0.7391, 0.4502], ["O", 0.794, 0.3057, 0.7627], ["O", 0.8874, 0.9866, 0.8826], ["P", 0.3536, 0.9388, 0.5381], ["P", 0.5375, 0.3226, 0.8541], ["O", 0.154, 0.4316, 0.4198], ["O", 0.9466, 0.7558, 0.2695], ["Ta", 0.8209, 0.9945, 0.7526], ["O", 0.3733, 0.8597, 0.6856], ["O", 0.1617, 0.8501, 0.7092], ["O", 0.4011, 0.7746, 0.2844], ["O", 0.0874, 0.6694, 0.8845], ["O", 0.995, 0.3571, 0.3481], ["O", 0.328, 0.7423, 0.882], ["Ta", 0.3765, 0.2036, 0.599], ["O", 0.6435, 0.7234, 0.4668], ["O", 0.7244, 0.4952, 0.6352], ["P", 0.9836, 0.4554, 0.5307], ["O", 0.8698, 0.0026, 0.2982], ["O", 0.39, 0.0344, 0.5834], ["O", 0.0785, 0.2234, 0.5105], ["Ta", 0.5449, 0.1071, 0.3553], ["P", 0.7168, 0.829, 0.6733], ["O", 0.4051, 0.6516, 0.4903], ["Ta", 0.0108, 0.257, 0.4539], ["O", 0.7979, 0.8752, 0.5434], ["O", 0.2162, 0.2166, 0.6058], ["P", 0.6908, 0.3574, 0.6543], ["O", 0.1555, 0.0268, 0.8552], ["O", 0.311, 0.0129, 0.7896], ["O", 0.1821, 0.9987, 0.4362], ["O", 0.4773, 0.6181, 0.5856], ["O", 0.4526, 0.0174, 0.2849], ["O", 0.9855, 0.2248, 0.8568], ["Ta", 0.027, 0.7433, 0.3234], ["O", 0.6955, 0.898, 0.6248], ["O", 0.4261, 0.0206, 0.4892], ["Ta", 0.9558, 0.8981, 0.8362], ["P", 0.6484, 0.2641, 0.7546], ["O", 0.4426, 0.3783, 0.6424], ["O", 0.9204, 0.7597, 0.8899], ["O", 0.6826, 0.0368, 0.3372], ["P", 0.1906, 0.2229, 0.3691], ["O", 0.5474, 0.1182, 0.7424], ["O", 0.2452, 0.3248, 0.8763], ["O", 0.4267, 0.1474, 0.3869], ["O", 0.5804, 0.238, 0.6272], ["O", 0.7687, 0.047, 0.8161], ["O", 0.2703, 0.6491, 0.626], ["O", 0.6351, 0.136, 0.4177], ["O", 0.2049, 0.1367, 0.332], ["O", 0.2689, 0.2082, 0.7891], ["O", 0.3188, 0.1703, 0.5243], ["O", 0.6746, 0.9572, 0.2463], ["O", 0.8124, 0.8344, 0.7934], ["O", 0.9702, 0.3475, 0.5686], ["P", 0.8444, 0.0952, 0.8691], ["O", 0.59, 0.3128, 0.8], ["O", 0.8375, 0.1979, 0.2706], ["Ta", 0.7965, 0.7273, 0.4972], ["O", 0.5668, 0.89, 0.4649], ["Ta", 0.0904, 0.268, 0.5879], ["O", 0.2166, 0.3594, 0.3412], ["Ta", 0.3568, 0.1695, 0.4544], ["P", 0.0565, 0.8728, 0.4158], ["Ta", 0.3201, 0.6239, 0.5572], ["H", 0.5877, 0.8848, 0.2586], ["H", 0.9221, 0.022, 0.3294], ["H", 0.3476, 0.6859, 0.3028], ["H", 0.8786, 0.3832, 0.2106], ["H", 0.3587, 0.6691, 0.8813], ["H", 0.2208, 0.7055, 0.88], ["H", 0.3563, 0.7884, 0.9149], ["H", 0.7989, 0.478, 0.869]]}, "structure_after_r2scan": {"lattice_angstrom": [[11.424, 0.0, 0.0], [-5.712, 9.894, 0.0], [0.0, 0.0, 26.135]], "sites_fractional": [["W", 0.1293, 0.6556, 0.0711], ["Se", 0.7975, 0.3239, 0.0066], ["Se", 0.7966, 0.3217, 0.133], ["W", 0.2972, 0.9917, 0.0712], ["Se", 0.9636, 0.6568, 0.0073], ["Se", 0.9638, 0.6568, 0.1354], ["W", 0.1305, 0.1565, 0.0711], ["Se", 0.7971, 0.8233, 0.0073], ["Se", 0.7978, 0.8248, 0.1354], ["W", 0.2975, 0.4906, 0.0712], ["Se", 0.9647, 0.1562, 0.0067], ["Se", 0.9637, 0.1567, 0.1349], ["W", 0.4643, 0.8234, 0.0717], ["Se", 0.1315, 0.4905, 0.0067], ["Se", 0.1302, 0.4895, 0.1348], ["W", 0.4648, 0.324, 0.0711], ["Se", 0.13, 0.9901, 0.0071], ["Se", 0.1305, 0.9903, 0.1353], ["W", 0.6309, 0.6573, 0.0717], ["Se", 0.2979, 0.3239, 0.0073], ["Se", 0.2976, 0.3234, 0.135], ["W", 0.797, 0.9905, 0.0708], ["Se", 0.4648, 0.6575, 0.0077], ["Se", 0.4639, 0.6568, 0.1357], ["W", 0.6288, 0.1554, 0.07], ["Se", 0.2974, 0.8239, 0.0082], ["Se", 0.2964, 0.8237, 0.1351], ["W", 0.7974, 0.4912, 0.071], ["Se", 0.463, 0.1572, 0.0066], ["Se", 0.4644, 0.1571, 0.1349], ["W", 0.964, 0.8234, 0.0713], ["Se", 0.6309, 0.4917, 0.0073], ["Se", 0.6311, 0.4903, 0.1353], ["W", 0.9652, 0.3232, 0.0703], ["Se", 0.6288, 0.9881, 0.0069], ["Se", 0.6304, 0.9913, 0.1344], ["O", 0.0182, 0.7646, 0.8107], ["O", 0.654, 0.8624, 0.715], ["O", 0.706, 0.0349, 0.5497], ["O", 0.2175, 0.8163, 0.2963], ["P", 0.7899, 0.9799, 0.5731], ["O", 0.0128, 0.0735, 0.783], ["O", 0.0688, 0.325, 0.6541], ["O", 0.1264, 0.9682, 0.5969], ["O", 0.8719, 0.9076, 0.6878], ["O", 0.2943, 0.2706, 0.416], ["O", 0.0848, 0.7501, 0.409], ["O", 0.836, 0.1253, 0.4571], ["O", 0.7696, 0.1183, 0.9058], ["O", 0.2176, 0.5809, 0.3384], ["Ta", 0.6597, 0.0832, 0.4796], ["Ta", 0.5782, 0.5342, 0.6073], ["O", 0.6667, 0.6824, 0.6601], ["O", 0.8581, 0.538, 0.8465], ["O", 0.2034, 0.8688, 0.5269], ["O", 0.0722, 0.3448, 0.7614], ["O", 0.6891, 0.2493, 0.5098], ["O", 0.6472, 0.359, 0.711], ["O", 0.5357, 0.3691, 0.559], ["O", 0.3091, 0.4544, 0.7994], ["O", 0.4858, 0.7029, 0.3946], ["O", 0.4943, 0.4265, 0.842], ["O", 0.9471, 0.8514, 0.4484], ["O", 0.136, 0.5827, 0.5301], ["Ta", 0.9668, 0.3478, 0.7038], ["O", 0.9263, 0.4411, 0.2422], ["P", 0.7753, 0.0456, 0.2953], ["O", 0.6326, 0.3515, 0.8956], ["O", 0.2397, 0.4363, 0.5608], ["O", 0.925, 0.0909, 0.5931], ["Ta", 0.1879, 0.7142, 0.6663], ["O", 0.0976, 0.7362, 0.6087], ["O", 0.0734, 0.5499, 0.7006], ["Ta", 0.6846, 0.4177, 0.5089], ["O", 0.3493, 0.114, 0.6674], ["P", 0.3686, 0.8744, 0.3072], ["O", 0.4222, 0.5788, 0.8831], ["O", 0.0559, 0.1667, 0.3937], ["Ta", 0.1348, 0.2659, 0.8077], ["O", 0.7774, 0.5693, 0.4627], ["O", 0.4044, 0.907, 0.3639], ["O", 0.9602, 0.7652, 0.5417], ["O", 0.9691, 0.3922, 0.4745], ["P", 0.1609, 0.4499, 0.3643], ["P", 0.98, 0.679, 0.8608], ["O", 0.6996, 0.5946, 0.5467], ["O", 0.542, 0.3267, 0.4611], ["O", 0.6876, 0.2756, 0.3201], ["P", 0.0913, 0.8412, 0.5708], ["P", 0.3695, 0.455, 0.8522], ["O", 0.4047, 0.1788, 0.8585], ["Ta", 0.8745, 0.3724, 0.3078], ["O", 0.3938, 0.8313, 0.5469], ["O", 0.8262, 0.3484, 0.6591], ["O", 0.867, 0.1461, 0.7126], ["O", 0.0251, 0.8875, 0.3591], ["O", 0.9249, 0.5447, 0.333], ["Ta", 0.3505, 0.9932, 0.7118], ["O", 0.879, 0.4906, 0.5373], ["P", 0.2836, 0.1022, 0.8187], ["P", 0.5261, 0.7417, 0.4476], ["O", 0.8022, 0.3075, 0.7605], ["O", 0.8918, 0.9861, 0.8805], ["P", 0.3612, 0.9416, 0.5359], ["P", 0.5401, 0.3207, 0.853], ["O", 0.1734, 0.4341, 0.4221], ["O", 0.9515, 0.7491, 0.2686], ["Ta", 0.8273, 0.9953, 0.7512], ["O", 0.3791, 0.859, 0.6836], ["O", 0.1687, 0.8524, 0.7055], ["O", 0.412, 0.7753, 0.2849], ["O", 0.0907, 0.6712, 0.887], ["O", 0.0017, 0.3602, 0.3561], ["O", 0.3327, 0.7389, 0.8904], ["Ta", 0.3841, 0.206, 0.5965], ["O", 0.652, 0.7263, 0.4633], ["O", 0.7315, 0.4977, 0.6338], ["P", 0.9922, 0.4589, 0.5283], ["O", 0.8679, 0.9881, 0.3106], ["O", 0.3988, 0.0367, 0.5814], ["O", 0.0809, 0.2228, 0.5086], ["Ta", 0.55, 0.1076, 0.3515], ["P", 0.7246, 0.8313, 0.6708], ["O", 0.4147, 0.6549, 0.4882], ["Ta", 0.0185, 0.2593, 0.4512], ["O", 0.8063, 0.882, 0.5393], ["O", 0.2233, 0.2192, 0.6033], ["P", 0.6979, 0.3597, 0.653], ["O", 0.1589, 0.0241, 0.8517], ["O", 0.3166, 0.0128, 0.7864], ["O", 0.1919, 0.0004, 0.4349], ["O", 0.4838, 0.6202, 0.5835], ["O", 0.4571, 0.0146, 0.2826], ["O", 0.9902, 0.2234, 0.8548], ["Ta", 0.0336, 0.7394, 0.3219], ["O", 0.7021, 0.897, 0.6214], ["O", 0.4336, 0.0238, 0.4871], ["Ta", 0.9585, 0.8952, 0.8358], ["P", 0.6562, 0.2657, 0.7531], ["O", 0.4491, 0.3812, 0.6398], ["O", 0.9225, 0.7618, 0.8906], ["O", 0.6778, 0.0291, 0.3379], ["P", 0.1994, 0.2257, 0.3671], ["O", 0.556, 0.1199, 0.74], ["O", 0.2496, 0.3218, 0.8736], ["O", 0.4349, 0.1518, 0.3848], ["O", 0.5881, 0.2409, 0.6253], ["O", 0.7747, 0.0472, 0.8136], ["O", 0.2762, 0.6508, 0.623], ["O", 0.6377, 0.1383, 0.4155], ["O", 0.2155, 0.1419, 0.3294], ["O", 0.2718, 0.2062, 0.7859], ["O", 0.3295, 0.1735, 0.5226], ["O", 0.6959, 0.9565, 0.2485], ["O", 0.8186, 0.8356, 0.791], ["O", 0.9788, 0.3523, 0.567], ["P", 0.8481, 0.0944, 0.8677], ["O", 0.5996, 0.3093, 0.8001], ["O", 0.8561, 0.1937, 0.2786], ["Ta", 0.805, 0.7321, 0.4947], ["O", 0.5748, 0.8924, 0.462], ["Ta", 0.0968, 0.2706, 0.586], ["O", 0.2221, 0.3626, 0.3406], ["Ta", 0.3659, 0.1715, 0.4516], ["P", 0.0682, 0.8722, 0.4144], ["Ta", 0.3276, 0.6252, 0.555], ["H", 0.6057, 0.8839, 0.2575], ["H", 0.934, 0.0318, 0.3377], ["H", 0.3639, 0.6878, 0.3041], ["H", 0.894, 0.3864, 0.2112], ["H", 0.3624, 0.6664, 0.8869], ["H", 0.2284, 0.7044, 0.8871], ["H", 0.3588, 0.7795, 0.9246], ["H", 0.8007, 0.4773, 0.8738]]}, "definitions": "The barrier for holes is the channel's valence edge less the insulator's, and that for electrons is the insulator's conduction edge less the channel's. By our own rule, the glass's valence edge passes over one filled level for every 20 anions, which in oxides usually puts it 0.2 to 0.7 eV under the highest, and with nitrogen can put it further. Its conduction edge passes over up to as many empty levels that are spread over fewer than ten atoms.", "run_times": ["r²SCAN and HSE06 on the channel in our DFT code, 2 runs (3 to 12 atoms): 24 to 45 s each on 16 vCPUs (AMD EPYC, Intel Xeon).", "melt, quench and vibrations of the glass with PET-MAD, 6 runs (105 atoms): 805 to 1,474 s each on 4 vCPUs (AMD EPYC, Intel Xeon).", "r²SCAN relaxation of the glass in our DFT code, 6 runs (105 atoms): 225 to 546 s each on 16 vCPUs (AMD EPYC, Intel Xeon).", "levels of the glass in our DFT code, once with HSE06 and twice with dielectric-dependent PBE0, 6 runs (105 atoms): 241 to 330 s each on 16 vCPUs (AMD EPYC).", "melt and quench of the film with PET-MAD, 16 runs (138 atoms): 1,509 to 2,746 s each on 4 vCPUs (AMD EPYC).", "relaxation of the sheet on the film with PET-MAD and D3, 16 runs (174 atoms): 357 to 805 s each on 4 vCPUs (AMD EPYC, Intel Xeon).", "r²SCAN+rVV10 relaxation of the stack in our DFT code, 16 runs (174 atoms): 94 to 498 s each on 16 vCPUs (AMD EPYC, Intel Xeon)."]}